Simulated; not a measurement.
{"formula": "Mg4Ag2ZnGa2", "space_group": "P-1", "property": "relaxed structure and formation energy", "method": {"name": "r²SCAN", "program": "dft", "known_error": "On alloys and other crystals with few anions or none in our tests, it missed measured formation enthalpies by 0.05 eV per atom and volumes by 1.5% on average. Its competing phases and elements may have used any of our builds. Put on one zero, their energies agreed within 0.13 meV per atom in nine of ten, but about one magnetic run in fifty ended in another state."}, "notes": ["A learned potential took the relaxation's first steps, and DFT finished it. No distortion of lower symmetry was looked for, except any that an order of spins or orbitals brings, so the crystal may be unstable against one.", "The hull is built from a list of measured and predicted phases of these elements, in the same method. Most of those were relaxed by a learned potential and then loosely by DFT, which in a few left the potential's cell as it was.", "In our tests the cohesive energies of 22 transition metals missed by 0.4 eV per atom on average, and a compound carries its elements' errors in proportion.", "The states at the Fermi level are averaged over about 0.1 eV.", "A label such as Mg1 counts that element's sites, in the structure's order.", "The formation energy is relative to hcp Mg, fcc Ag, hcp Zn and α-Ga.", "Our list of phases has no other structure of this formula, so none was compared."], "values": {"formation_energy_eV_per_atom": -0.105, "energy_above_hull_meV_per_atom": 81, "cohesive_energy_eV_per_atom": 2.3, "band_gap_eV": 0.0, "states_at_fermi_level_per_eV_per_atom": 0.24, "unenhanced_sommerfeld_coefficient_mJ_per_K2_per_mol_of_atoms": 0.57, "density_g_per_cm3": 5.17, "volume_Å3_per_atom": 18.48, "magnetic_order": "none", "dimensions_of_bonding": 3, "is_polar": false, "nearest_neighbours_Å": {"Ga–Ga": 2.54, "Ag–Zn": 2.75, "Mg–Ag": 2.77, "Mg–Zn": 2.78}, "neighbours": {"Mg1": "2 Zn at 2.78 and 3.24 Å, 3 Ag (1 at 2.79, 1 at 2.88 and 1 at 3.02 Å), 4 Ga at 2.90 to 3.30 Å and 4 Mg (2 at 3.08, 1 at 3.11 and 1 at 3.34 Å)", "Mg2": "3 Ag (1 at 2.77, 1 at 2.84 and 1 at 3.08 Å), 4 Ga at 2.78 to 2.94 Å, 1 Zn at 2.81 Å and 3 Mg (2 at 3.08 and 1 at 3.11 Å)", "Ag": "2 Zn at 2.75 and 3.00 Å, 6 Mg at 2.77 to 3.08 Å, 2 Ag at 2.80 and 2.93 Å and 1 Ga at 2.81 Å", "Zn": "4 Ag (2 at 2.75 and 2 at 3.00 Å) and 6 Mg (2 at 2.78, 2 at 2.81 and 2 at 3.24 Å)", "Ga": "1 Ga at 2.54 Å, 8 Mg at 2.78 to 3.30 Å and 1 Ag at 2.81 Å"}, "shortest_distances_of_other_pairs_Å": {"Zn–Ga": 3.45}, "lowest_mixture_of_other_formulas": [{"formula": "MgAg", "space_group": "Pm-3m", "share_of_atoms": 0.37, "formation_energy_eV_per_atom": -0.211, "structure_is_from": "the Materials Project"}, {"formula": "MgGa", "space_group": "Cmcm", "share_of_atoms": 0.296, "formation_energy_eV_per_atom": -0.173, "structure_is_by_analogy": true}, {"formula": "Mg2AgZn3", "space_group": "R-3m", "share_of_atoms": 0.222, "formation_energy_eV_per_atom": -0.176, "structure_is_from": "Alexandria"}, {"formula": "MgGa2", "space_group": "P6_3/mmc", "share_of_atoms": 0.111, "formation_energy_eV_per_atom": -0.149, "structure_is_from": "the Materials Project"}], "energy_above_that_mixture_meV_per_atom": 81}, "structure": {"cell": {"a": 4.957, "b": 5.029, "c": 7.083, "alpha": 78.82, "beta": 74.71, "gamma": 81.95}, "sites": [["Mg", "2i", 0.1652, 0.5974, 0.7632], ["Mg", "2i", 0.2614, 0.7426, 0.3043], ["Ag", "2i", 0.4028, 0.2466, 0.089], ["Zn", "1a", 0, 0, 0], ["Ga", "2i", 0.3034, 0.1916, 0.503]], "relaxed_in": "r²SCAN", "before_relaxation": {"source": "a calculated one from the Alexandria database", "space_group": "P-1", "cell": {"a": 5.003, "b": 5.019, "c": 7.198, "alpha": 79.94, "beta": 76.35, "gamma": 82.4}, "sites": [["Mg", "2i", 0.1692, 0.6058, 0.7567], ["Mg", "2i", 0.2715, 0.7425, 0.2969], ["Ag", "2i", 0.3926, 0.2523, 0.09], ["Zn", "1a", 0, 0, 0], ["Ga", "2i", 0.291, 0.1912, 0.5023]]}}, "notes_on_the_results": {"notes": ["No lower state came from starting with parallel spins."]}, "run_times": {"relaxation_and_ground_state": ["The learned potential PET-MAD, first guess at the structure, which DFT may not use (9 atoms): 13 s on 4 vCPUs (AMD EPYC).", "r²SCAN single point, 2 runs (9 atoms): 8 s (196 k-points, light settings) and 12 s (72 k-points, spin-polarised) on 4 vCPUs (AMD EPYC).", "r²SCAN single point, 3 runs (9 atoms): from 6 s (196 k-points, spin-polarised, light settings) to 19 s (600 k-points) on 16 vCPUs, summing to 35 s.", "r²SCAN relaxation, 2 runs (9 atoms, 6 steps): 20 s (600 k-points) and 42 s (280 k-points) on 16 vCPUs.", "r²SCAN single point with band energies (9 atoms, 288 k-points, bands at 725 k-points): 22 s on 16 vCPUs (Intel Xeon).", "Together these used 34 vCPU-minutes."]}}